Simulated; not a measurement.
{"formula": "Sr2Mg3H10", "space_group": "C2/m", "property": "electronic permittivity and Born charges", "method": {"name": "HSE06 perturbation theory, with the ions held, on the structure from r²SCAN", "program": "dft", "known_error": "In our tests of HSE06 on 19 crystals without moments, the electronic permittivity was typically 2% from the measured one, and at worst 35% too low."}, "notes": ["The indices and the reflectance, at normal incidence, hold well below the gap and above the vibrations, and the polarisability is by Clausius and Mossotti's relation. A single permittivity is a mean over directions, and the single index and the reflectance follow from the mean electronic permittivity. The principal indices are listed lowest first, and the birefringence is their spread.", "Tensors have x along a and y in the plane of a and b, and a Born tensor is that of the atom at its site's listed position, with a row for each direction of the field. An element's sites are numbered in the structure's order.", "The remaining notes are on the crystal's structure and ground state.", "The gap in r²SCAN is typically 20 to 30% too narrow, by our tests."], "caution": "Some of these results are doubtful; see the notes after them.", "values": {"electronic_permittivity": 3.95, "refractive_index": 1.99, "principal_refractive_indices": [1.975, 1.991, 1.997], "birefringence": 0.022, "reflectance_below_the_gap": 0.109, "electronic_polarisability_Å3_per_formula_unit": 20.3, "electronic_permittivity_tensor": [[3.96, 0, -0.01], [0, 3.99, 0], [-0.01, 0, 3.9]], "born_charges_e": [{"site": "Sr1", "mean": 2.3, "tensor": [[2.28, 0, -0.02], [0, 2.43, 0], [-0.06, 0, 2.2]]}, {"site": "Sr2", "mean": 2.32, "tensor": [[2.27, 0, -0.06], [0, 2.34, 0], [-0.06, 0, 2.37]]}, {"site": "Mg1", "mean": 1.75, "tensor": [[1.89, 0, -0.01], [0, 1.86, 0], [-0.02, 0, 1.52]]}, {"site": "Mg2", "mean": 1.69, "tensor": [[1.65, 0, 0], [0, 1.76, 0], [0.03, 0, 1.64]]}, {"site": "Mg3", "mean": 1.83, "tensor": [[1.87, 0, 0.07], [0, 1.67, 0], [0.11, 0, 1.96]]}, {"site": "H1", "mean": -1.06, "tensor": [[-1.05, 0.08, 0], [0.09, -1.14, -0.04], [-0.02, -0.01, -0.99]]}, {"site": "H2", "mean": -0.98, "tensor": [[-1.08, 0, -0.09], [0, -1.02, 0], [-0.12, 0, -0.85]]}, {"site": "H3", "mean": -0.96, "tensor": [[-1.02, 0, 0.06], [0, -0.98, 0], [0.07, 0, -0.9]]}, {"site": "H4", "mean": -1.03, "tensor": [[-0.91, 0, 0.02], [0, -1.07, 0], [0.06, 0, -1.11]]}, {"site": "H5", "mean": -1.02, "tensor": [[-0.86, 0, -0.03], [0, -1.03, 0], [-0.04, 0, -1.16]]}, {"site": "H6", "mean": -0.95, "tensor": [[-0.78, 0, -0.01], [0, -0.94, 0], [-0.01, 0, -1.13]]}, {"site": "H7", "mean": -0.96, "tensor": [[-1.09, -0.03, -0.02], [-0.04, -0.93, -0.01], [-0.03, 0.01, -0.85]]}, {"site": "H8", "mean": -0.99, "tensor": [[-1.03, 0.04, 0.05], [0.09, -1.0, -0.01], [0.05, -0.04, -0.93]]}]}, "structure": {"cell": {"a": 17.508, "b": 5.68, "c": 7.419, "beta": 111.31}, "sites": [["Sr", "4i", 0.1161, 0, 0.7211], ["Sr", "4i", 0.2196, 0, 0.3145], ["Mg", "4g", 0, 0.2428, 0], ["Mg", "4i", 0.3251, 0, 0.9805], ["Mg", "4i", 0.4247, 0, 0.5515], ["H", "4e", 0.25, 0.25, 0], ["H", "4h", 0, 0.2695, 0.5], ["H", "4i", 0.0157, 0, 0.1886], ["H", "4i", 0.262, 0, 0.7124], ["H", "4i", 0.3645, 0, 0.2574], ["H", "4i", 0.4791, 0, 0.8224], ["H", "8j", 0.1134, 0.2291, 0.0277], ["H", "8j", 0.1534, 0.2561, 0.4825]], "relaxed_in": "r²SCAN", "starting_structure": "a calculated one from the Materials Project"}, "ground_state": {"method": "r²SCAN", "program": "dft", "energy_above_hull_meV_per_atom": 1, "magnetic_order": "none"}, "notes_on_the_results": {"notes": ["Those differ slightly, which adds to the error of any difference between the runs, and can by itself fail a check.", "The field's k-mesh was a little too coarse. So HSE06's response is corrected by two thirds of the change that r²SCAN shows from that mesh to a converged one, since HSE06's electronic permittivity changed by about that share in our tests. Uncorrected, the mean electronic permittivity is 3.89.", "The structure's stability wasn't tested in HSE06. In r²SCAN a vibration at Γ is imaginary, at 128i cm⁻¹."]}, "run_times": {"this_property": ["HSE06 single point (30 atoms, 9 k-points): 10 s on 16 vCPUs (AMD EPYC).", "HSE06 DFPT permittivity and Born charges with their ground state (30 atoms, 9 k-points): 9.2 min on 16 vCPUs (AMD EPYC).", "r²SCAN DFPT permittivity and Born charges with their ground state (30 atoms, 9 k-points): 31 s on 16 vCPUs (AMD EPYC).", "r²SCAN DFPT permittivity and Born charges with their ground state (30 atoms, 36 k-points, further k-points of its own for the field's response): 15 s on 16 vCPUs (AMD EPYC).", "Together these used 2.7 vCPU-hours."]}}